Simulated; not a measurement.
{"formula": "K2AgAs3Se6", "space_group": "P2_1/c", "property": "point defect", "of": {"defect": "As vacancy", "site": ["As", "4e", 0.3863, 0.169, 0.5066]}, "method": {"name": "HSE06 supercell at one k-point, with the atoms held where r²SCAN+rVV10 left them after a search in PBEsol, and corrected for its size", "program": "VASP 6.6.1, with our DFT code for the band gap and the permittivities, and pydefect 0.10.1 for the correction"}, "notes": ["Charges from +1 to −3 were calculated, in a supercell of 96 atoms whose images lie 14.7 Å apart. There, at one mean-value k-point, away from Γ, VASP relaxed 32 defect structures with PBEsol, and then, with r²SCAN+rVV10, the best at each charge that the defect held. A relaxation stops, often at its first step in the second functional, once it is predicted to gain under 4 meV more in the first or 8 meV in the second, and that gain is counted. One that runs out of steps may have up to 50 meV left. The size correction (after Kumagai and Oba) uses a static permittivity of 8.9 to 11.8 by axis. Of three sites it is on the one that is lowest at a charge of −3, by 0.40 and 0.69 eV in PBEsol. Its other charges were started only there, and on another site its levels may differ.", "VASP then ran HSE06 on six of the defect's structures and on the perfect cell, with the atoms held. Those are the states that were stable in r²SCAN or might become so, and the hybrid hasn't tested any other charge. The valence-band top is the perfect cell's highest level, moved by r²SCAN's step from its k-point to the true top, and the gap of 2.1 eV is HSE06's by our DFT code.", "At a charge of −1 or above, the vacancy's holes can bond the anions around it in many ways. So further starting structures brought those anions together, or moved one towards the empty site. The most promising new structures, if any, were also relaxed in r²SCAN+rVV10, and count where it finds them clearly lower. A still lower one isn't ruled out.", "Only the nearest neighbours are listed, so longer bonds may be left out.", "The remaining notes are on the crystal's structure and ground state.", "r²SCAN+rVV10 puts Cu's and Ag's filled d levels too high, so such a compound's gap is typically 0.6 to 1.1 eV too narrow, and can close."], "structure": {"cell": {"a": 12.598, "b": 7.504, "c": 17.93, "beta": 127.96}, "sites": [["K", "4e", 0.0846, 0.1175, 0.2399], ["K", "4e", 0.2813, 0.6331, 0.6133], ["Ag", "4e", 0.0266, 0.0097, 0.4269], ["As", "4e", 0.2816, 0.0919, 0.6575], ["As", "4e", 0.3341, 0.558, 0.3699], ["As", "4e", 0.3863, 0.169, 0.5066], ["Se", "4e", 0.0889, 0.2234, 0.056], ["Se", "4e", 0.1527, 0.6924, 0.229], ["Se", "4e", 0.2158, 0.0943, 0.9196], ["Se", "4e", 0.2522, 0.5844, 0.959], ["Se", "4e", 0.3839, 0.2098, 0.8142], ["Se", "4e", 0.4582, 0.2426, 0.6644]], "relaxed_in": "r²SCAN+rVV10", "starting_structure": "a measured one from the Crystallography Open Database"}, "values": {"host_band_gap_eV": 2.14, "stable_charges": [1, -1, -3], "transition_levels": [{"charges": "+1/-1", "above_valence_band_eV": 0.93, "below_conduction_band_eV": 1.21}, {"charges": "-1/-3", "above_valence_band_eV": 1.53, "below_conduction_band_eV": 0.61}]}, "ground_state": {"method": "r²SCAN+rVV10", "program": "our DFT code", "energy_above_hull_meV_per_atom": 0, "magnetic_order": "none"}, "notes_on_the_results": {"notes": ["As the Fermi level rises through the gap, the defect's charge goes from +1 to −1, then −3. (+1/−1) lies 0.93 eV above the valence-band top and 1.21 eV below the conduction-band bottom. It takes more than one electron at once (negative U), and there the charge 0 lies 0.17 eV higher. (−1/−3) lies 1.53 eV above the valence-band top and 0.61 eV below the conduction-band bottom. It takes more than one electron at once (negative U), and there the charge −2 lies 0.32 eV higher.", "Counting from the valence-band top, the study from r²SCAN+rVV10's energies, in the same gap, has (+1/−1) at 0.81 eV; (−1/−3) at 1.38 eV.", "At a charge of −3, one As atom nearby moves 1.0 Å towards the site, and then has 3 Se at 2.37 to 2.48 Å. At a charge of −1, one Se atom nearby moves 1.0 Å towards the site, and then has 1 Se at 2.39 Å and 1 As at 2.42 Å. At a charge of +1, one Se atom nearby moves 1.7 Å towards the site, and then has 2 Se at 2.36 Å and 1 Ag at 2.85 Å."], "on_the_method": {"known_error": "This sort of defect wasn't checked systematically, but donors' levels deeper than 0.1 eV were 0.3 eV from measured ones on average, and anion vacancies' 0.5 eV."}}, "run_times": {"this_property": ["Our DFT code, r²SCAN single point, 2 runs (48 atoms): 25 s (12 k-points) and 40 s (32 k-points) on 16 vCPUs (Intel Xeon).", "Our DFT code, r²SCAN single point with band energies, 4 runs (48 atoms): from 31 s (18 k-points, bands at 4 k-points) to 2.2 min (12 k-points, bands at 55 k-points) on 16 vCPUs, summing to 5.6 min.", "Our DFT code, HSE06 single point with band energies (48 atoms, 4 k-points, bands at 3 k-points): 1.8 h on 32 vCPUs (Intel Xeon).", "Our DFT code, r²SCAN DFPT Γ-point phonons, permittivity and Born charges with their ground state (48 atoms, 12 k-points, further k-points of its own for the field's response): 22 min on 16 vCPUs (Intel Xeon).", "pydefect, finite-size charge corrections, 44 runs: 2 to 4 s each on 4 vCPUs, summing to 1.8 min.", "Its runs, timed or not, include those on the perfect crystal, and the semilocal search for the defect's structures."]}}